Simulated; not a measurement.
{"film": "amorphous In–Ga oxide (In:Ga = 3:1)", "defect": "one added H", "method": "Plane-wave PAW DFT in VASP 6.6.1, with the potentials In_d, Ga_d_GW, Zn, O and H, at 450 eV, in a periodic amorphous cell of about 72 metal atoms, made self-consistent at the one k-point (¼, ¼, ¼). Each run begins with a rough one in PBEsol, which in a charged cell gives a BRMIX warning, as it starts from neutral atoms. Every run is a single point at a structure that r²SCAN relaxed in our DFT code, in a cell that a learned potential had quenched. A defect's structure is a minimum from a search about one site. It needn't be the lowest there, nor its charge the stable one. The cell has one defect for about 100 O, and a uniform background cancels any charge. Its O are matched to the perfect film's by the least movement, which also names any vacant site, and a distance from the defect is from the nearest of that site and its H. r²SCAN and LAK are meta-GGAs, and HSE06 is a screened hybrid. A shift is a core electron's binding energy, as XPS sees it, less its element's mean in the perfect cell. An initial-state shift has no hole, and is that of the depth of r²SCAN's 1s level, for the metals too. A shift with the hole comes from the cost in total energy of taking an electron from one atom's O 1s, In 3d, Ga 2p or Zn 2p shell and out of the cell, while the valence electrons relax, without spin, and the atoms and the other core electrons are held. That cost less the 1s level's depth is set against its mean over eight O, or two atoms of that metal, drawn at random from the perfect cell, and the difference is added to the initial-state shift. A defect's cell is aligned with the perfect one on the levels of the half of the atoms that lie furthest from the defect. The atoms described are any hydroxyl's O, the nearest metal to any H on metal and, where electrons are trapped, the nearby metal or pair of metals whose spheres gain most s electrons in r²SCAN. Beside an H, those must also match the metals that hold the electrons in our DFT code. If that leaves no O or no metal, the most changed one is added, which is that within 4 Å whose 1s level the defect moves most, up or down. In, Ga and Zn count as bonded to O within 2.65, 2.35 and 2.5 Å, and to H within 2.45, 2.2 and 2.25, and H to O within 1.3.", "film's_making": "The film is modelled by 8 cubic, periodic and stoichiometric cells of 180 atoms, with no surface and no hydrogen of their own. A learned potential cooled each from a melt, at 10 K/ps from 1,900 to 700 K, at no pressure. r²SCAN relaxed the cells to zero pressure, though a cube keeps a shear stress of about 1 GPa, and aged them: it put a vacancy (neutral, and +2) or a proton at each O, or a hydride beside each metal atom, relaxed, undid that and relaxed again, and kept any form that was over 0.04 eV lower with no O–O or metal–metal bond. A wider search can still find lower ones. A sputtered or ALD film isn't made so, and its structure may differ.", "known_errors": "An initial-state shift can have the wrong sign beside a defect: in our first 450 or so defects, r²SCAN's hole added 0.4 to 1.0 eV at a hydroxyl, and took 0.3 to 1.0 eV from a metal with trapped electrons, 0.2 ± 0.1 from a hydride's metal and 0.1 ± 0.2 from an O beside a vacancy. Beside a charged defect that was alone, with no free carriers, the shifts would be roughly 0.2 eV higher for each positive charge and lower for each negative one, which can be 100% of them, and that isn't added. The few drawn atoms leave the zero of the shifts with a hole unsure by about 0.04 eV, or 8% of a shift of 0.5 eV. In five defects' cells, a cutoff of 600 eV or four k-points moved r²SCAN's shifts by at most 0.01 eV, or 2% of their mean size. Between gases, such shifts were within about 5% of those of PySCF with all electrons, though each metal had only two or three gases. No larger cell was tried, and no second code has repeated a film.", "lab_check": "Against hydroxyls' measured O 1s shifts in eight crystalline hydroxides and oxyhydroxides, r²SCAN's were 14% (0.16 eV) off on average, mostly too small, which passes our bar of 25%. LAK's and HSE06's were 12% off. In amorphous InGaZnO₄, ZnGa₂O₄ and ZnAl₂O₄, seven separations of O 1s from a metal's line, less the same in that metal's own oxide, were 92% (0.23 eV) off in r²SCAN, which misses that bar, though the sources themselves scatter by 0.1 to 0.3 eV. The shifts of metal–metal bonds in GaSe and InSe had the right sign and were 33% too small, but are too few for a test. No shift at a vacancy or a hydride was checked.", "series": "XPS shifts: added H atoms in amorphous In–Ga oxide (In:Ga = 3:1)", "cell": {"name": "cell 3, site 144", "atoms_with_no_defect": "In54 Ga18 O108", "side_Å": 13.35, "film's_density_g/cm³": 6.51}, "charge": "+1", "hydrogen_is": "a hydroxyl", "atoms_within_4_Å_of_the_defect_or_described_below,_by_their_numbers_in_this_cell,_xyz_in_Å": "H 180: 0.00 0.00 0.00; O 163: -0.61 0.79 -0.13; O 90: 0.61 -1.60 0.00; In 50: -1.76 -0.27 -1.76; In 40: 0.58 2.58 -0.44; O 145: -2.41 -1.25 0.12; In 31: -2.27 0.48 1.43; O 177: -0.65 -0.87 2.60; Ga 61: 0.75 -1.98 1.89; Ga 59: 1.99 -1.77 -1.22; O 86: 1.97 2.03 1.00; O 162: 2.08 -0.55 2.10; In 1: 0.65 0.86 2.97; In 15: -1.17 -3.01 -0.30; O 112: -1.01 1.15 -2.99; O 131: 3.23 -0.32 -0.99; O 175: -1.32 -2.19 -2.23; O 100: -1.20 1.89 2.59; O 144: 1.60 1.99 -2.28; O 74: 1.45 -1.51 -2.96; In 22: 3.73 0.66 1.12; O 80: -0.15 -3.66 1.49", "about_this_form": ["The film doesn't go back once this defect is undone, so its changes include a lasting rearrangement."], "atoms": [{"line": "O 1s of atom 163", "is": "a hydroxyl's O", "neighbours_(and_how_many_O_each_metal_has)": "In at 2.18 Å (5 O), In at 2.25 Å (5 O), In at 2.29 Å (6 O); H at 1.007 Å", "from_the_defect_Å": 1.01, "in_the_perfect_film": "In at 2.07 Å (5 O), In at 2.10 Å (5 O), In at 2.43 Å (6 O), In at 2.43 Å (6 O)", "moved_from_there_Å": 0.98, "initial-state_shift_in_r²SCAN_eV": 1.16, "of_which_the_change_from_the_perfect_film_eV": 0.99, "shift_with_the_hole_eV": {"r²SCAN": 1.72, "LAK": 1.85, "HSE06": 1.75}}, {"line": "In 3d of atom 1", "is": "the most changed metal within 4 Å", "neighbours": "O at 2.05, 2.15, 2.19, 2.19, 2.35 and 2.64 Å; nearest metal Ga at 3.04 Å", "from_the_defect_Å": 3.16, "in_the_perfect_film": "O at 2.05, 2.10, 2.20, 2.25, 2.41 and 2.42 Å; nearest metal Ga at 3.01 Å", "moved_from_there_Å": 0.17, "initial-state_shift_in_r²SCAN_eV": 0.17, "of_which_the_change_from_the_perfect_film_eV": 0.24, "shift_with_the_hole_eV": {"r²SCAN": 0.13, "LAK": 0.13, "HSE06": 0.12}}], "other_atoms_within_4_Å": {"columns": "the atom (and its neighbours), its distance from the defect in Å, its initial-state shift in r²SCAN, and the change in that from the perfect film, in eV", "rows": ["O 90 (InGa2) 1.71 -0.01 0.26", "In 50 (5 O) 2.50 0.21 0.22", "In 40 (5 O) 2.68 0.32 0.20", "O 145 (In3Ga) 2.71 0.21 0.13", "In 31 (6 O) 2.72 -0.04 0.17", "O 177 (In3Ga, was In2Ga) 2.82 0.15 0.61", "Ga 61 (5 O) 2.84 -0.02 0.19", "Ga 59 (4 O) 2.93 0.06 0.14", "O 86 (In4) 3.00 0.03 -0.21", "O 162 (In3Ga) 3.01 -0.32 0.16", "In 15 (6 O) 3.24 -0.44 0.06", "O 112 (In3, was In4) 3.36 0.27 -0.25", "O 131 (In2Ga2) 3.39 0.47 0.05", "O 175 (In3) 3.39 -0.38 -0.02", "O 100 (In2Ga) 3.42 -0.01 0.19", "O 144 (In2Ga) 3.42 0.14 -0.12", "O 74 (In2Ga) 3.63 0.03 0.08", "In 22 (6 O, was 7 O) 3.95 0.15 0.01", "O 80 (In3Ga) 3.95 -0.15 0.11"]}, "initial-state_shifts_in_r²SCAN_of_the_cell's_107_O_other_than_a_hydroxyl's": {"mean_change_from_the_perfect_film_of_the_12_within_4_Å_eV": 0.08, "greatest_eV": {"here": 0.8, "at_the_same_sites_in_the_perfect_film": 0.73}, "number_over_+0.8_eV": {"here": 0, "at_the_same_sites_in_the_perfect_film": 0}}, "rough_addition_to_the_shifts_beside_the_defect_if_it_were_alone,_with_no_background_or_free_carriers,_as_a_point_charge_in_the_film's_calculated_static_permittivity_eV": 0.17, "mean_seconds_for_one_hole_on_16_vCPUs,_with_the_last_two_starting_from_r²SCAN's_orbitals": {"the start in PBEsol": 235, "r²SCAN": 362, "LAK": 516, "HSE06": 2398}, "run_times": ["r²SCAN ground state, with core levels and field gradients, in VASP, 2 runs (180 to 181 atoms): 660 to 673 s each on 16 vCPUs (AMD EPYC, Intel Xeon).", "single points with a core hole in r²SCAN, then LAK, then HSE06, in VASP, 2 runs (181 atoms): 2,345 to 4,680 s each on 16 vCPUs (AMD EPYC).", "LAK ground state, with core levels and field gradients, in VASP (181 atoms): 1,078 s on 16 vCPUs (AMD EPYC).", "HSE06 ground state, with core levels and field gradients, in VASP (181 atoms): 4,405 s on 16 vCPUs (AMD EPYC)."]}